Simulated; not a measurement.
{"formula": "Sn3Ir2Te3", "space_group": "R-3", "property": "infrared spectrum", "method": {"name": "r²SCAN+rVV10, from the harmonic vibrations at Γ and the Born charges, with the response to a field in r²SCAN", "program": "dft", "known_error": "In our tests of r²SCAN on 200 measured infrared and Raman lines of 41 crystals, half of the frequencies were within 1.6% and nine in ten within 7%, soft ones worst, but no intensity was compared with a measurement."}, "notes": ["By symmetry, the optical modes are 16Ag + 16Eg, seen in Raman spectra alone; and 15Au + 15Eu, seen in infrared spectra alone.", "Only a few kinds of bond are examined in naming a mode's motion, so it may also stretch others.", "The lines are at their harmonic, transverse frequencies. Stability away from Γ wasn't calculated. Intensities are areas, averaged over directions and for a mole of the formula as it's written. A relative one has the largest as 100, and is null where symmetry forbids the line. Brackets give the direction of the field that is absorbed. Only the main shares of the kinetic energy are given.", "The values leave out spin–orbit coupling.", "The remaining notes are on the crystal's structure and ground state.", "Without spin–orbit coupling, a narrow gap in r²SCAN+rVV10 of a compound of Sb, Te, Hg or Tl can be too wide as well as too narrow."], "values": {"infrared_active_lines": 30, "strongest_line_cm-1": 212, "its_intensity_km_per_mol": 382, "total_intensity_km_per_mol": 1670, "highest_polar_longitudinal_frequency_cm-1": 236, "lines": [{"frequency_cm-1": 52, "symmetry": "Eg", "relative_intensity": null, "raman_active": true, "kinetic_energy": "Sn 43%, Ir 30%, Te 27%"}, {"frequency_cm-1": 52, "symmetry": "Ag", "relative_intensity": null, "raman_active": true, "kinetic_energy": "Sn 37%, Ir 32%, Te 31%"}, {"frequency_cm-1": 68, "symmetry": "Eg", "relative_intensity": null, "raman_active": true, "kinetic_energy": "Ir 38%, Sn 33%, Te 29%"}, {"frequency_cm-1": 68, "symmetry": "Ag", "relative_intensity": null, "raman_active": true, "kinetic_energy": "Ir 38%, Sn 33%, Te 29%"}, {"frequency_cm-1": 79, "symmetry": "Eg", "relative_intensity": null, "raman_active": true, "kinetic_energy": "Sn 74%, Te 25%"}, {"frequency_cm-1": 80, "symmetry": "Au (∥ c)", "relative_intensity": 3, "raman_active": false, "kinetic_energy": "Sn 70%, Te 22%"}, {"frequency_cm-1": 80, "symmetry": "Ag", "relative_intensity": null, "raman_active": true, "kinetic_energy": "Sn 70%, Te 27%"}, {"frequency_cm-1": 80, "symmetry": "Eu (⊥ c)", "relative_intensity": 2, "raman_active": false, "kinetic_energy": "Sn 53%, Te 40%"}, {"frequency_cm-1": 83, "symmetry": "Au (∥ c)", "relative_intensity": 0, "raman_active": false, "kinetic_energy": "Te 57%, Sn 38%"}, {"frequency_cm-1": 84, "symmetry": "Eu (⊥ c)", "relative_intensity": 1, "raman_active": false, "kinetic_energy": "Sn 57%, Te 38%"}, {"frequency_cm-1": 90, "symmetry": "Au (∥ c)", "relative_intensity": 0, "raman_active": false, "kinetic_energy": "Ir 59%, Sn 21%, Te 20%"}, {"frequency_cm-1": 95, "symmetry": "Au (∥ c)", "relative_intensity": 0, "raman_active": false, "kinetic_energy": "Sn 58%, Te 37%"}, {"frequency_cm-1": 96, "symmetry": "Eu (⊥ c)", "relative_intensity": 6, "raman_active": false, "kinetic_energy": "Sn 60%, Te 39%"}, {"frequency_cm-1": 97, "symmetry": "Eg", "relative_intensity": null, "raman_active": true, "kinetic_energy": "Sn 68%, Ir 22%"}, {"frequency_cm-1": 101, "symmetry": "Eu (⊥ c)", "relative_intensity": 0, "raman_active": false, "kinetic_energy": "Ir 64%, Sn 20%, Te 15%"}, {"frequency_cm-1": 105, "symmetry": "Eg", "relative_intensity": null, "raman_active": true, "kinetic_energy": "Sn 47%, Te 37%, Ir 16%"}, {"frequency_cm-1": 107, "symmetry": "Ag", "relative_intensity": null, "raman_active": true, "kinetic_energy": "Sn 54%, Ir 30%, Te 15%"}, {"frequency_cm-1": 107, "symmetry": "Eu (⊥ c)", "relative_intensity": 46, "raman_active": false, "kinetic_energy": "Te 36%, Sn 32%, Ir 32%"}, {"frequency_cm-1": 109, "symmetry": "Au (∥ c)", "relative_intensity": 14, "raman_active": false, "kinetic_energy": "Te 41%, Ir 33%, Sn 26%"}, {"frequency_cm-1": 114, "symmetry": "Eg", "relative_intensity": null, "raman_active": true, "kinetic_energy": "Ir 47%, Te 28%, Sn 25%"}, {"frequency_cm-1": 115, "symmetry": "Ag", "relative_intensity": null, "raman_active": true, "kinetic_energy": "Sn 43%, Ir 34%, Te 23%"}, {"frequency_cm-1": 115, "symmetry": "Ag", "relative_intensity": null, "raman_active": true, "kinetic_energy": "Sn 60%, Te 27%"}, {"frequency_cm-1": 121, "symmetry": "Eg", "relative_intensity": null, "raman_active": true, "kinetic_energy": "Te 68%, Sn 27%"}, {"frequency_cm-1": 122, "symmetry": "Eg", "relative_intensity": null, "raman_active": true, "kinetic_energy": "Te 72%"}, {"frequency_cm-1": 125, "symmetry": "Ag", "relative_intensity": null, "raman_active": true, "kinetic_energy": "Te 59%, Ir 25%, Sn 15%"}, {"frequency_cm-1": 127, "symmetry": "Eu (⊥ c)", "relative_intensity": 46, "raman_active": false, "kinetic_energy": "Sn 44%, Te 38%, Ir 18%"}, {"frequency_cm-1": 130, "symmetry": "Au (∥ c)", "relative_intensity": 22, "raman_active": false, "kinetic_energy": "Sn 60%, Te 26%"}, {"frequency_cm-1": 135, "symmetry": "Au (∥ c)", "relative_intensity": 0, "raman_active": false, "kinetic_energy": "Te 69%, Sn 21%"}, {"frequency_cm-1": 136, "symmetry": "Eu (⊥ c)", "relative_intensity": 0, "raman_active": false, "kinetic_energy": "Te 64%, Sn 29%"}, {"frequency_cm-1": 136, "symmetry": "Ag", "relative_intensity": null, "raman_active": true, "kinetic_energy": "Te 69%, Sn 25%"}, {"frequency_cm-1": 142, "symmetry": "Eu (⊥ c)", "relative_intensity": 10, "raman_active": false, "kinetic_energy": "Ir 57%, Te 27%, Sn 16%"}, {"frequency_cm-1": 143, "symmetry": "Au (∥ c)", "relative_intensity": 5, "raman_active": false, "kinetic_energy": "Ir 57%, Te 29%"}, {"frequency_cm-1": 146, "symmetry": "Ag", "relative_intensity": null, "raman_active": true, "kinetic_energy": "Te 47%, Ir 36%, Sn 16%"}, {"frequency_cm-1": 148, "symmetry": "Eg", "relative_intensity": null, "raman_active": true, "kinetic_energy": "Ir 40%, Te 38%, Sn 22%"}, {"frequency_cm-1": 161, "symmetry": "Eg", "relative_intensity": null, "raman_active": true, "kinetic_energy": "Ir 46%, Te 33%, Sn 21%", "motion": "stretches Ir–Te"}, {"frequency_cm-1": 162, "symmetry": "Ag", "relative_intensity": null, "raman_active": true, "kinetic_energy": "Ir 48%, Te 27%, Sn 26%", "motion": "stretches Ir–Te"}, {"frequency_cm-1": 165, "symmetry": "Eu (⊥ c)", "relative_intensity": 44, "raman_active": false, "kinetic_energy": "Te 38%, Ir 33%, Sn 30%"}, {"frequency_cm-1": 166, "symmetry": "Au (∥ c)", "relative_intensity": 49, "raman_active": false, "kinetic_energy": "Sn 43%, Ir 37%, Te 20%"}, {"frequency_cm-1": 169, "symmetry": "Eg", "relative_intensity": null, "raman_active": true, "kinetic_energy": "Te 49%, Ir 26%, Sn 25%", "motion": "stretches Ir–Te"}, {"frequency_cm-1": 170, "symmetry": "Ag", "relative_intensity": null, "raman_active": true, "kinetic_energy": "Te 49%, Sn 42%"}, {"frequency_cm-1": 172, "symmetry": "Eu (⊥ c)", "relative_intensity": 18, "raman_active": false, "kinetic_energy": "Te 57%, Sn 37%", "motion": "stretches Ir–Te"}, {"frequency_cm-1": 173, "symmetry": "Ag", "relative_intensity": null, "raman_active": true, "kinetic_energy": "Te 72%, Ir 19%", "motion": "stretches Ir–Te"}, {"frequency_cm-1": 177, "symmetry": "Au (∥ c)", "relative_intensity": 0, "raman_active": false, "kinetic_energy": "Te 57%, Ir 22%, Sn 21%"}, {"frequency_cm-1": 179, "symmetry": "Au (∥ c)", "relative_intensity": 3, "raman_active": false, "kinetic_energy": "Te 73%, Ir 15%", "motion": "stretches Ir–Te"}, {"frequency_cm-1": 179, "symmetry": "Eu (⊥ c)", "relative_intensity": 0, "raman_active": false, "kinetic_energy": "Te 68%, Sn 17%", "motion": "stretches Ir–Te"}, {"frequency_cm-1": 181, "symmetry": "Eu (⊥ c)", "relative_intensity": 7, "raman_active": false, "kinetic_energy": "Te 56%, Ir 27%, Sn 17%", "motion": "stretches Ir–Te"}, {"frequency_cm-1": 182, "symmetry": "Eg", "relative_intensity": null, "raman_active": true, "kinetic_energy": "Te 66%, Sn 33%"}, {"frequency_cm-1": 185, "symmetry": "Ag", "relative_intensity": null, "raman_active": true, "kinetic_energy": "Te 66%, Ir 20%", "motion": "stretches Ir–Te"}, {"frequency_cm-1": 188, "symmetry": "Eg", "relative_intensity": null, "raman_active": true, "kinetic_energy": "Te 77%, Ir 15%", "motion": "stretches Ir–Te"}, {"frequency_cm-1": 188, "symmetry": "Ag", "relative_intensity": null, "raman_active": true, "kinetic_energy": "Te 48%, Ir 29%, Sn 22%", "motion": "stretches Ir–Te"}, {"frequency_cm-1": 190, "symmetry": "Au (∥ c)", "relative_intensity": 0, "raman_active": false, "kinetic_energy": "Te 40%, Sn 33%, Ir 28%"}, {"frequency_cm-1": 191, "symmetry": "Eu (⊥ c)", "relative_intensity": 6, "raman_active": false, "kinetic_energy": "Te 40%, Sn 35%, Ir 26%"}, {"frequency_cm-1": 197, "symmetry": "Au (∥ c)", "relative_intensity": 13, "raman_active": false, "kinetic_energy": "Te 69%, Ir 31%", "motion": "stretches Ir–Te"}, {"frequency_cm-1": 201, "symmetry": "Eg", "relative_intensity": null, "raman_active": true, "kinetic_energy": "Ir 40%, Te 32%, Sn 29%", "motion": "stretches Ir–Te"}, {"frequency_cm-1": 210, "symmetry": "Eg", "relative_intensity": null, "raman_active": true, "kinetic_energy": "Sn 59%, Ir 33%"}, {"frequency_cm-1": 212, "symmetry": "Eu (⊥ c)", "relative_intensity": 100, "raman_active": false, "kinetic_energy": "Sn 56%, Ir 39%"}, {"frequency_cm-1": 213, "symmetry": "Au (∥ c)", "relative_intensity": 0, "raman_active": false, "kinetic_energy": "Sn 72%, Ir 27%"}, {"frequency_cm-1": 216, "symmetry": "Ag", "relative_intensity": null, "raman_active": true, "kinetic_energy": "Sn 55%, Ir 36%"}, {"frequency_cm-1": 219, "symmetry": "Ag", "relative_intensity": null, "raman_active": true, "kinetic_energy": "Sn 78%, Ir 22%"}, {"frequency_cm-1": 220, "symmetry": "Eu (⊥ c)", "relative_intensity": 0, "raman_active": false, "kinetic_energy": "Sn 66%, Ir 30%"}, {"frequency_cm-1": 224, "symmetry": "Eg", "relative_intensity": null, "raman_active": true, "kinetic_energy": "Sn 72%, Ir 27%"}, {"frequency_cm-1": 230, "symmetry": "Au (∥ c)", "relative_intensity": 40, "raman_active": false, "kinetic_energy": "Sn 78%, Ir 16%"}]}, "structure": {"cell": {"a": 13.238, "c": 16.242}, "sites": [["Sn", "18f", 0.0017, 0.1644, 0.3393], ["Sn", "18f", 0.0555, 0.7854, 0.9449], ["Ir", "6c", 0, 0, 0.2499], ["Ir", "18f", 0.0008, 0.5003, 0.7517], ["Te", "18f", 0.0163, 0.1797, 0.834], ["Te", "18f", 0.053, 0.6016, 0.1016]], "relaxed_in": "r²SCAN+rVV10", "starting_structure": "a calculated one from the Materials Project"}, "ground_state": {"method": "r²SCAN+rVV10", "program": "dft", "energy_above_hull_meV_per_atom": 0, "magnetic_order": "none"}, "notes_on_the_results": {"notes": ["The Born charges, as means over directions and each element's atoms, are 3.36 for Sn, −5.08 for Ir and 0.03 for Te. A line's dipole needn't follow from the mean Born charges, since their principal values run from 2.64 to 4.32 for Sn and from −0.34 to 0.51 for Te."]}, "run_times": {"this_property": ["r²SCAN+rVV10 finite-difference Γ-point phonons with their ground state (32 atoms, 54 k-points): 9.2 min on 16 vCPUs (AMD EPYC 9R45).", "r²SCAN DFPT permittivity and Born charges with their ground state (32 atoms, 54 k-points, further k-points of its own for the field's response): 5.4 min on 16 vCPUs (Intel Xeon 6975P-C).", "Together these used 3.9 vCPU-hours."]}}